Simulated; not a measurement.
{"formula": "NaLaOsO6", "space_group": "P312", "property": "relaxed structure and formation energy", "method": {"name": "r²SCAN", "program": "dft", "known_error": "On oxides and halides in our tests, it missed measured formation enthalpies by 0.07 eV per atom and volumes by 1% on average. Its competing phases and elements may have used any of our builds. Put on one zero, their energies agreed within 0.13 meV per atom in nine of ten, but about one magnetic run in fifty ended in another state."}, "notes": ["A learned potential took the relaxation's first steps, and DFT finished it. No distortion of lower symmetry was looked for, except any that an order of spins or orbitals brings, so the crystal may be unstable against one.", "The values with spin–orbit coupling rest on a further run, with no atom moved. All the others leave it out.", "The hull is built from a list of measured and predicted phases of these elements, in the same method. Most of those were relaxed by a learned potential and then loosely by DFT, which in a few left the potential's cell as it was.", "In our tests the cohesive energies of 22 transition metals missed by 0.4 eV per atom on average, and a compound carries its elements' errors in proportion.", "The formation energy is relative to bcc Na, double hcp La, hcp Os and O₂ molecules.", "Our list of phases has no other structure of this formula, so none was compared.", "The gap in r²SCAN is typically 20 to 30% too narrow, by our tests."], "structure": {"cell": {"a": 5.463, "c": 4.965}, "sites": [["Na", "1a", 0, 0, 0], ["La", "1d", "1/3", "2/3", 0.5], ["Os", "1e", "2/3", "1/3", 0], ["O", "6l", 0.3942, 0.0537, 0.7858]], "relaxed_in": "r²SCAN", "before_relaxation": {"source": "a calculated one from the Alexandria database", "space_group": "P312", "cell": {"a": 5.532, "c": 4.986}, "sites": [["Na", "1a", 0, 0, 0], ["La", "1d", "1/3", "2/3", 0.5], ["Os", "1e", "2/3", "1/3", 0], ["O", "6l", 0.3955, 0.0514, 0.7832]]}}, "values": {"formation_energy_eV_per_atom": -1.913, "energy_above_hull_meV_per_atom": 62, "cohesive_energy_eV_per_atom": 5.27, "band_gap_eV": 1.33, "gap_is_direct": false, "least_direct_gap_eV": 1.35, "density_g_per_cm3": 5.8, "volume_Å3_per_atom": 14.26, "magnetic_order": "none", "formation_energy_with_spin_orbit_eV_per_atom": -1.912, "band_gap_with_spin_orbit_eV": 1.27, "least_direct_gap_with_spin_orbit_eV": 1.3, "dimensions_of_bonding": 3, "is_polar": false, "nearest_neighbours_Å": {"Os–O": 1.85, "Na–O": 2.29, "La–O": 2.43}, "neighbours": {"Na": "6 O at 2.29 Å [NaO₆ octahedron, angles 71 to 100°]", "La": "6 O at 2.43 Å [LaO₆ octahedron, angles 82 to 101°]", "Os": "6 O at 1.85 Å [OsO₆ octahedron]", "O": "1 Os at 1.85 Å, 1 Na at 2.29 Å and 1 La at 2.43 Å"}, "shortest_distances_of_other_pairs_Å": {"Na–Os": 3.15}, "lowest_mixture_of_other_formulas": [{"formula": "La3OsO8", "space_group": "P-1", "share_of_atoms": 0.444, "formation_energy_eV_per_atom": -2.82, "structure_is_by_analogy": true}, {"formula": "Na2OsO5", "space_group": "Cc", "share_of_atoms": 0.444, "formation_energy_eV_per_atom": -1.409, "structure_is_from": "Alexandria"}, {"formula": "OsO4", "space_group": "C2/c", "share_of_atoms": 0.093, "formation_energy_eV_per_atom": -1.023, "structure_is_from": "the Materials Project"}, {"formula": "O2", "space_group": "C2/m", "share_of_atoms": 0.018, "formation_energy_eV_per_atom": -0.028, "structure_is_from": "the Materials Project"}], "energy_above_that_mixture_meV_per_atom": 62}, "notes_on_the_results": {"notes": ["Through its 6 O, Na shares edges with 3 Os, and corners with 6 La. Through its 6 O, La shares corners with 6 Na and 6 Os. Through its 6 O, Os shares edges with 3 Na, and corners with 6 La.", "No moments survive from a start with parallel spins.", "The band gap is indirect, from a point near k = (0.25, 0, 0) to Γ. The least direct gap lies at Γ. Here k is in the reciprocal axes of the conventional cell."]}, "run_times": {"relaxation_and_ground_state": ["The learned potential PET-MAD, first guess at the structure, which DFT may not use (9 atoms): 19 s on 4 vCPUs (Intel Xeon).", "r²SCAN single point, 3 runs (9 atoms): from 8 s (4×4×4 k-mesh) to 13 s (324 k-points) on 4 vCPUs (Intel Xeon), summing to 32 s.", "r²SCAN relaxation (9 atoms, 81 k-points, 6 steps): 12 s on 4 vCPUs (Intel Xeon).", "r²SCAN single point with band energies, 2 runs (9 atoms, 81 k-points): 11 s (bands at 22 k-points) and 22 s (bands at 82 k-points) on 4 vCPUs (Intel Xeon).", "r²SCAN+SOC single point with band energies (9 atoms, 4×4×4 k-mesh, bands at 9 k-points): 24 s on 4 vCPUs (Intel Xeon).", "Together these used 8.0 vCPU-minutes."]}}